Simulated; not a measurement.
{"formula": "Y2MnO2Se2", "space_group": "C2/m", "property": "Bader charges", "method": {"name": "r²SCAN, with Bader's analysis of the density", "program": "our DFT code", "known_error": "In our tests on over 100 crystals, our DFT code's and VASP's mean charges of an element differed by 0.01 e in the median, and by about 0.3 e at most, in perchlorates, where our DFT code's match a calculation with all the electrons."}, "notes": ["A Bader charge is not an oxidation state: in a salt it's usually smaller, and in an alloy it also counts how the atoms share the space.", "Our own script averages the atoms' charges, and gives any maximum of the density on a bond between two like atoms of a non-metal or metalloid to those atoms.", "The remaining notes are on the crystal's structure and ground state.", "r²SCAN can choose the wrong magnetic order, or give one to a crystal that really has none."], "caution": "The crystal's structure or ground state is in some doubt; see the notes after the results.", "structure": {"cell": {"a": 11.307, "b": 3.773, "c": 6.975, "beta": 122.05}, "sites": [["Y", "4i", 0.1912, 0, 0.7504], ["Mn", "2a", 0, 0, 0], ["O", "4i", 0.2007, 0, 0.0827], ["Se", "4i", 0.4332, 0, 0.6671]], "relaxed_in": "r²SCAN", "starting_structure": "a calculated one from the Alexandria database"}, "values": {"mean_charges_e": {"Y": 2.12, "Mn": 1.32, "O": -1.42, "Se": -1.36}, "mean_basin_volumes_Å3": {"Y": 13.9, "Mn": 11.1, "O": 12.9, "Se": 30.7}}, "ground_state": {"method": "r²SCAN", "program": "our DFT code", "energy_above_hull_meV_per_atom": 72, "magnetic_order": "antiferromagnetic"}, "notes_on_the_results": {"notes": ["The remaining notes are on the crystal's structure and ground state.", "Another structure of this formula, one built by analogy with a form of Ce₂MnO₂Se₂, in space group P-4m2, lies 55 meV per atom below the crystal.", "Without a U, the gap in r²SCAN of a compound with moments on an open d shell can be several times too narrow."]}, "run_times": {"this_property": ["Our DFT code, r²SCAN single point with Bader charges (14 atoms, 180 k-points, spin-polarised): 32 s on 16 vCPUs (Intel Xeon)."]}}